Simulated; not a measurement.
{"formula": "Sc6C2SeS3", "space_group": "C2/m", "property": "Bader charges", "method": {"name": "r²SCAN, with Bader's analysis of the density", "program": "our DFT code", "known_error": "In our tests on over 100 crystals, our DFT code's and VASP's mean charges of an element differed by 0.01 e in the median, and by about 0.3 e at most, in perchlorates, where our DFT code's match a calculation with all the electrons."}, "notes": ["Sites are numbered by element in the order of the structure's list, and are given only where an element's atoms differ by 0.05 e or more.", "A Bader charge is not an oxidation state: in a salt it's usually smaller, and in an alloy it also counts how the atoms share the space.", "Our own script averages the atoms' charges, and gives any maximum of the density on a bond between two like atoms of a non-metal or metalloid to those atoms.", "Electrons between the atoms, as in an electride, count as an atom's unless the density has a maximum there."], "structure": {"cell": {"a": 15.716, "b": 3.545, "c": 7.328, "beta": 103.39}, "sites": [["Sc", "4i", 0.1748, 0, 0.1305], ["Sc", "4i", 0.178, 0, 0.5637], ["Sc", "4i", 0.4781, 0, 0.7255], ["C", "4i", 0.3303, 0, 0.6615], ["Se", "2a", 0, 0, 0], ["S", "2c", 0, 0, 0.5], ["S", "4i", 0.3383, 0, 0.165]], "relaxed_in": "r²SCAN", "starting_structure": "a calculated one from the Alexandria database"}, "values": {"mean_charges_e": {"Sc": 1.71, "C": -2.25, "Se": -1.38, "S": -1.46}, "charges_of_unlike_sites_e": {"Sc1": 1.74, "Sc2": 1.72, "Sc3": 1.68, "S1": -1.51, "S2": -1.44}, "mean_basin_volumes_Å3": {"Sc": 10.2, "C": 19.0, "Se": 25.6, "S": 24.6}}, "ground_state": {"method": "r²SCAN", "program": "our DFT code", "energy_above_hull_meV_per_atom": 25, "magnetic_order": "none"}, "run_times": {"this_property": ["Our DFT code, r²SCAN single point with Bader charges (12 atoms, 540 k-points): 16 s on 16 vCPUs (AMD EPYC)."]}}